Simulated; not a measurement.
{"formula": "ThB4", "space_group": "P4/mbm", "property": "electric field gradients and quadrupole couplings", "method": {"name": "r²SCAN", "program": "dft", "known_error": "In our tests on 74 crystals, 83 quadrupole couplings of various elements lay typically 10% from the measured ones, and within 25% four times in five, though small ones can be far off."}, "notes": ["The gradients are for atoms at rest. Vzz is the tensor's principal value of largest size. A coupling is the size of eQVzz/h, for the isotope's tabulated quadrupole moment Q (Stone, IAEA, INDC(NDS)-0833, 2021). A site's number counts its element's sites in the structure's order.", "Spin–orbit coupling is left out, which can move the gradients at and beside Th. In our tests it moved some heavy elements' by next to nothing, and Bi's in Bi₂Se₃ by over half.", "We haven't compared a gradient at Th with measurement, so the known error doesn't cover it."], "caution": "Some of these results are doubtful; see the notes after them.", "values": {"sites": {"Th": {"Vzz_1e21_V_per_m2": 20.4, "asymmetry": 0.6, "isotope": "229Th", "quadrupole_coupling_size_MHz": 1535, "highest_NQR_line_MHz": 434}, "B1": {"Vzz_1e21_V_per_m2": -0.45, "asymmetry": 0.0, "Vzz_axis": "along c (towards a neighbouring B)", "isotope": "11B", "quadrupole_coupling_size_MHz": 0.441, "highest_NQR_line_MHz": 0.221}, "B2": {"Vzz_1e21_V_per_m2": 0.59, "asymmetry": 0.39, "Vzz_axis": "along c", "isotope": "11B", "quadrupole_coupling_size_MHz": 0.579, "highest_NQR_line_MHz": 0.297}, "B3": {"Vzz_1e21_V_per_m2": -0.51, "asymmetry": 0.64, "Vzz_axis": "at right angles to c (towards a neighbouring B)", "isotope": "11B", "quadrupole_coupling_size_MHz": 0.5, "highest_NQR_line_MHz": 0.267}}}, "structure": {"cell": {"a": 7.26, "c": 4.122}, "sites": [["Th", "4g", 0.1853, 0.6853, 0], ["B", "4e", 0, 0, 0.2009], ["B", "4h", 0.4098, 0.9098, 0.5], ["B", "8j", 0.039, 0.1745, 0.5]], "relaxed_in": "r²SCAN", "starting_structure": "a measured one from the Crystallography Open Database"}, "ground_state": {"method": "r²SCAN", "program": "dft", "energy_above_hull_meV_per_atom": 0, "magnetic_order": "none"}, "notes_on_the_results": {"notes": ["By Löwdin's projections, B1's p orbital along the axis of Vzz holds 0.86 electrons, and the two across it 0.82 each on average; B2's p orbital along the axis of Vzz holds 0.85 electrons, and the two across it 0.85 each on average; B3's p orbital along the axis of Vzz holds 0.86 electrons, and the two across it 0.80 each on average. These counts move charge from anions to cations, so they compare only between sites with like neighbours, and to about 0.03 electron. In our tests an imbalance of under 0.2 electron followed the gradient poorly.", "At Th, a coarser mesh of k-points may change the gradient by up to a quarter, or by 0.04 × 10²¹ V/m² where it is small."]}, "run_times": {"this_property": ["r²SCAN single point with electric field gradients, 2 runs (20 atoms): 5 s (400 k-points) and 7 s (882 k-points) on 16 vCPUs (AMD EPYC).", "r²SCAN single point (20 atoms, 400 k-points): 8 s on 16 vCPUs (AMD EPYC).", "Together these used 5.3 vCPU-minutes."]}}